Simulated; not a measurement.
{"formula": "BaSrLaBiO6", "space_group": "P-1", "property": "infrared spectrum", "method": {"name": "r²SCAN, from the harmonic vibrations at Γ and the Born charges", "program": "dft", "known_error": "In our tests of r²SCAN on 200 measured infrared and Raman lines of 41 crystals, half of the frequencies were within 1.6% and nine in ten within 7%, soft ones worst, but no intensity was compared with a measurement."}, "notes": ["By symmetry, the optical modes are 24Ag, seen in Raman spectra alone; and 33Au, seen in infrared spectra alone.", "Only a few kinds of bond are examined in naming a mode's motion, so it may also stretch others.", "The lines are at their harmonic, transverse frequencies. Stability away from Γ wasn't calculated. Intensities are areas, averaged over directions and for a mole of the formula as it's written. A relative one has the largest as 100, and is null where symmetry forbids the line. Only the main shares of the kinetic energy are given.", "The values leave out spin–orbit coupling.", "The remaining notes are on the crystal's structure and ground state.", "The gap in r²SCAN is typically 20 to 30% too narrow, by our tests."], "caution": "Some of these results are doubtful; see the notes after them.", "structure": {"cell": {"a": 6.12, "b": 6.2, "c": 8.705, "alpha": 90.3, "beta": 90.54, "gamma": 89.92}, "sites": [["Ba", "2i", 0.0079, 0.5333, 0.75], ["Sr", "2i", 0.4875, 0.0401, 0.7519], ["La", "1a", 0, 0, 0], ["La", "1h", 0.5, 0.5, 0.5], ["Bi", "1b", 0, 0, 0.5], ["Bi", "1e", 0.5, 0.5, 0], ["O", "2i", 0.1003, 0.0134, 0.2669], ["O", "2i", 0.1987, 0.2705, 0.547], ["O", "2i", 0.2244, 0.303, 0.9627], ["O", "2i", 0.2728, 0.8033, 0.5547], ["O", "2i", 0.3138, 0.7807, 0.947], ["O", "2i", 0.4237, 0.5462, 0.234]], "relaxed_in": "r²SCAN", "starting_structure": "a calculated one from the Materials Project"}, "values": {"infrared_active_lines": 33, "strongest_line_cm-1": 510, "its_intensity_km_per_mol": 981, "total_intensity_km_per_mol": 8257, "highest_polar_longitudinal_frequency_cm-1": 617, "lines": [{"frequency_cm-1": 67, "symmetry": "Au", "relative_intensity": 4, "raman_active": false, "kinetic_energy": "Sr 34%, Bi 22%, La 16%"}, {"frequency_cm-1": 76, "symmetry": "Au", "relative_intensity": 2, "raman_active": false, "kinetic_energy": "La 42%, Ba 25%"}, {"frequency_cm-1": 78, "symmetry": "Ag", "relative_intensity": null, "raman_active": true, "kinetic_energy": "Ba 53%, O 30%, Sr 17%"}, {"frequency_cm-1": 81, "symmetry": "Au", "relative_intensity": 5, "raman_active": false, "kinetic_energy": "Ba 34%, Bi 29%, Sr 19%"}, {"frequency_cm-1": 83, "symmetry": "Au", "relative_intensity": 6, "raman_active": false, "kinetic_energy": "Sr 29%, Ba 21%, Bi 21%"}, {"frequency_cm-1": 86, "symmetry": "Ag", "relative_intensity": null, "raman_active": true, "kinetic_energy": "Sr 55%, O 24%, Ba 21%"}, {"frequency_cm-1": 95, "symmetry": "Ag", "relative_intensity": null, "raman_active": true, "kinetic_energy": "Ba 47%, Sr 35%, O 18%"}, {"frequency_cm-1": 96, "symmetry": "Au", "relative_intensity": 3, "raman_active": false, "kinetic_energy": "Bi 36%, Sr 35%"}, {"frequency_cm-1": 100, "symmetry": "Ag", "relative_intensity": null, "raman_active": true, "kinetic_energy": "Ba 59%, Sr 31%"}, {"frequency_cm-1": 102, "symmetry": "Au", "relative_intensity": 0, "raman_active": false, "kinetic_energy": "Bi 51%, La 36%"}, {"frequency_cm-1": 110, "symmetry": "Au", "relative_intensity": 15, "raman_active": false, "kinetic_energy": "Ba 51%, Bi 21%"}, {"frequency_cm-1": 116, "symmetry": "Ag", "relative_intensity": null, "raman_active": true, "kinetic_energy": "Ba 55%, Sr 26%, O 19%"}, {"frequency_cm-1": 116, "symmetry": "Au", "relative_intensity": 21, "raman_active": false, "kinetic_energy": "Ba 36%, Bi 20%, Sr 19%"}, {"frequency_cm-1": 122, "symmetry": "Ag", "relative_intensity": null, "raman_active": true, "kinetic_energy": "Sr 63%, Ba 21%, O 15%"}, {"frequency_cm-1": 125, "symmetry": "Ag", "relative_intensity": null, "raman_active": true, "kinetic_energy": "O 68%, Ba 24%"}, {"frequency_cm-1": 125, "symmetry": "Au", "relative_intensity": 14, "raman_active": false, "kinetic_energy": "Sr 39%, Bi 21%, Ba 18%"}, {"frequency_cm-1": 142, "symmetry": "Ag", "relative_intensity": null, "raman_active": true, "kinetic_energy": "O 63%, Sr 29%"}, {"frequency_cm-1": 145, "symmetry": "Au", "relative_intensity": 7, "raman_active": false, "kinetic_energy": "La 51%, Bi 24%, O 19%"}, {"frequency_cm-1": 156, "symmetry": "Au", "relative_intensity": 35, "raman_active": false, "kinetic_energy": "La 61%, O 21%"}, {"frequency_cm-1": 162, "symmetry": "Au", "relative_intensity": 32, "raman_active": false, "kinetic_energy": "La 66%, O 16%, Bi 16%"}, {"frequency_cm-1": 167, "symmetry": "Ag", "relative_intensity": null, "raman_active": true, "kinetic_energy": "O 80%"}, {"frequency_cm-1": 170, "symmetry": "Au", "relative_intensity": 23, "raman_active": false, "kinetic_energy": "La 59%, O 27%"}, {"frequency_cm-1": 174, "symmetry": "Au", "relative_intensity": 14, "raman_active": false, "kinetic_energy": "La 39%, O 26%, Sr 19%"}, {"frequency_cm-1": 177, "symmetry": "Au", "relative_intensity": 4, "raman_active": false, "kinetic_energy": "O 44%, La 40%"}, {"frequency_cm-1": 183, "symmetry": "Ag", "relative_intensity": null, "raman_active": true, "kinetic_energy": "O 88%"}, {"frequency_cm-1": 199, "symmetry": "Au", "relative_intensity": 4, "raman_active": false, "kinetic_energy": "O 59%, Bi 16%"}, {"frequency_cm-1": 207, "symmetry": "Au", "relative_intensity": 4, "raman_active": false, "kinetic_energy": "O 78%"}, {"frequency_cm-1": 218, "symmetry": "Ag", "relative_intensity": null, "raman_active": true, "kinetic_energy": "O 91%"}, {"frequency_cm-1": 221, "symmetry": "Au", "relative_intensity": 18, "raman_active": false, "kinetic_energy": "O 75%, Bi 19%"}, {"frequency_cm-1": 226, "symmetry": "Au", "relative_intensity": 13, "raman_active": false, "kinetic_energy": "O 80%, Bi 15%"}, {"frequency_cm-1": 239, "symmetry": "Ag", "relative_intensity": null, "raman_active": true, "kinetic_energy": "O 98%"}, {"frequency_cm-1": 251, "symmetry": "Au", "relative_intensity": 87, "raman_active": false, "kinetic_energy": "O 76%, Bi 21%"}, {"frequency_cm-1": 257, "symmetry": "Au", "relative_intensity": 9, "raman_active": false, "kinetic_energy": "O 77%, Bi 15%"}, {"frequency_cm-1": 268, "symmetry": "Au", "relative_intensity": 32, "raman_active": false, "kinetic_energy": "O 72%, Bi 18%"}, {"frequency_cm-1": 280, "symmetry": "Au", "relative_intensity": 76, "raman_active": false, "kinetic_energy": "O 79%, Bi 17%"}, {"frequency_cm-1": 287, "symmetry": "Ag", "relative_intensity": null, "raman_active": true, "kinetic_energy": "O 99%"}, {"frequency_cm-1": 293, "symmetry": "Au", "relative_intensity": 84, "raman_active": false, "kinetic_energy": "O 83%"}, {"frequency_cm-1": 309, "symmetry": "Ag", "relative_intensity": null, "raman_active": true, "kinetic_energy": "O 99%"}, {"frequency_cm-1": 312, "symmetry": "Au", "relative_intensity": 5, "raman_active": false, "kinetic_energy": "O 83%"}, {"frequency_cm-1": 314, "symmetry": "Au", "relative_intensity": 1, "raman_active": false, "kinetic_energy": "O 82%"}, {"frequency_cm-1": 334, "symmetry": "Ag", "relative_intensity": null, "raman_active": true, "kinetic_energy": "O 99%"}, {"frequency_cm-1": 341, "symmetry": "Ag", "relative_intensity": null, "raman_active": true, "kinetic_energy": "O 100%"}, {"frequency_cm-1": 343, "symmetry": "Ag", "relative_intensity": null, "raman_active": true, "kinetic_energy": "O 100%"}, {"frequency_cm-1": 382, "symmetry": "Ag", "relative_intensity": null, "raman_active": true, "kinetic_energy": "O 100%"}, {"frequency_cm-1": 386, "symmetry": "Au", "relative_intensity": 2, "raman_active": false, "kinetic_energy": "O 86%"}, {"frequency_cm-1": 457, "symmetry": "Ag", "relative_intensity": null, "raman_active": true, "kinetic_energy": "O 100%", "motion": "stretches Bi–O"}, {"frequency_cm-1": 467, "symmetry": "Ag", "relative_intensity": null, "raman_active": true, "kinetic_energy": "O 100%", "motion": "stretches Bi–O"}, {"frequency_cm-1": 472, "symmetry": "Au", "relative_intensity": 31, "raman_active": false, "kinetic_energy": "O 96%", "motion": "stretches Bi–O"}, {"frequency_cm-1": 473, "symmetry": "Ag", "relative_intensity": null, "raman_active": true, "kinetic_energy": "O 100%", "motion": "stretches Bi–O"}, {"frequency_cm-1": 477, "symmetry": "Au", "relative_intensity": 37, "raman_active": false, "kinetic_energy": "O 97%", "motion": "stretches Bi–O"}, {"frequency_cm-1": 486, "symmetry": "Au", "relative_intensity": 75, "raman_active": false, "kinetic_energy": "O 96%", "motion": "stretches Bi–O"}, {"frequency_cm-1": 491, "symmetry": "Au", "relative_intensity": 61, "raman_active": false, "kinetic_energy": "O 96%", "motion": "stretches Bi–O"}, {"frequency_cm-1": 509, "symmetry": "Au", "relative_intensity": 15, "raman_active": false, "kinetic_energy": "O 96%", "motion": "stretches Bi–O"}, {"frequency_cm-1": 510, "symmetry": "Au", "relative_intensity": 100, "raman_active": false, "kinetic_energy": "O 96%", "motion": "stretches Bi–O"}, {"frequency_cm-1": 596, "symmetry": "Ag", "relative_intensity": null, "raman_active": true, "kinetic_energy": "O 99%", "motion": "stretches Bi–O"}, {"frequency_cm-1": 628, "symmetry": "Ag", "relative_intensity": null, "raman_active": true, "kinetic_energy": "O 100%", "motion": "stretches Bi–O"}, {"frequency_cm-1": 633, "symmetry": "Ag", "relative_intensity": null, "raman_active": true, "kinetic_energy": "O 100%", "motion": "stretches Bi–O"}]}, "ground_state": {"method": "r²SCAN", "program": "dft", "energy_above_hull_meV_per_atom": 11, "magnetic_order": "none"}, "notes_on_the_results": {"notes": ["The second strongest line, at 251 cm⁻¹, is 87% as strong as the strongest, so a small error could make them change places.", "The Born charges, as means over directions and each element's atoms, are 2.64 for Ba, 2.49 for Sr, 4.54 for La, 4.92 for Bi and −2.43 for O. A line's dipole needn't follow from the mean Born charges, since their principal values run from −3.57 to −1.72 for O.", "The remaining notes are on the crystal's structure and ground state.", "Learned potentials relaxed some other structures of this formula and put them higher, and DFT didn't calculate them, so one may still be lower."]}, "run_times": {"this_property": ["r²SCAN DFPT Γ-point phonons, permittivity and Born charges with their ground state (20 atoms, 48 k-points, further k-points of its own for the field's response): 3.0 min on 16 vCPUs (Intel Xeon)."]}}